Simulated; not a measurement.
{"property": "adsorption energy", "adsorbate": "H2O2", "adsorbate_name": "hydrogen peroxide", "adsorbate_formula": "H2O2", "surface": "bare TiN(100)", "series": ["Adsorption of oxidants on bare TiN(100), changing the oxidant", "Adsorption of H2O2 on the metals, nitrides and oxides that meet in selective deposition, changing the surface"], "definition": "The energy of the slab with one adsorbate, less those of the relaxed clean slab and the free adsorbate, so that a negative one means binding. It has no zero-point, thermal or spin–orbit term.", "method": "Plane-wave PAW DFT, with a dipole correction and Gaussian smearing of 0.2 eV, extrapolated to none. r²SCAN+rVV10 relaxed the slabs at a cutoff of 570 eV with a shifted 2×2 mesh, and their energies are single points with a Γ-centred 3×3 mesh. rev-vdW-DF2, vdW-DF2 and RPBE each relaxed the lowest structure and its references again, with no search of its own (so a looser form may be lower in it) and with the slab scaled to its own lattice, at 510 eV (570 for vdW-DF2). The free adsorbate is in a box, at Γ with 0.01 eV of smearing. The DFT code's cutoffs are the middle of a smooth edge, and its single points have its search for lower electronic states. The slab's runs have no spin.", "slab": "The slab was cut from the bulk crystal, with 4 atomic layers. The lowest 2 are held at the bulk's places. Its cell has 52 Ti and 52 N, and one adsorbate on one side, which is 0.86 per nm².", "search": "The learned potential PET-MAD with D3 and another learned potential proposed poses from 208 starts and 48 further moves. DFT took a few steps in 12 trials, and went on to relax 4. The search was for the whole molecule, and didn't look for its reactions, whose products may lie much lower. Starts were put in contact, so a barrier may lie between the gas and a structure here.", "known_errors": "Against 5 measured energies of small molecules on RuO₂, IrO₂ and TiN, r²SCAN+rVV10 failed our check. It missed them by 0.47 eV on average (41% of their mean), mostly binding too strongly. The other methods' errors in the energies were 31% in rev-vdW-DF2, 17% in vdW-DF2 and 36% in RPBE. Against the RPA on its own structures, on Cu, Ru, Mo and TiN, r²SCAN+rVV10 bound molecules more strongly by 0.42 eV on average (44%, in 38 cases), and atoms and radicals by 0.45 eV (12%, in 17). rev-vdW-DF2 did so by 21% and 13%. In 70 random cases, two searches that were at least as thorough as this one differed by over 0.05 eV in five (by up to 1.2 eV, or about 50%), and in a sixth only one of them found a minimum with the molecule whole. So a lower structure is missed in a few per cent or more. In 25 cases, 1.3 to 2 times the area moved the energy by 0.02 eV on average (1%), and 0.19 at most. On ten metallic faces two more held layers moved CO's and O's energies by 0.06 eV on average (2%), and by 0.13 at most. ", "adsorption_energy_eV": {"r²SCAN+rVV10": -0.97, "rev-vdW-DF2": -0.84, "vdW-DF2": null, "RPBE": -0.35}, "why_null": {"vdW-DF2": "It didn't keep this form in that functional. It is split into 2 × OH (bonded to the surface's Ti). Within the adsorbate 1 O–O bond opened."}, "agreement": "The 3 functionals agree on the sign. They span 0.62 eV, or 64% of r²SCAN+rVV10's value.", "lower_product_from_another_start": {"about": "So in r²SCAN+rVV10 the whole adsorbate is at best metastable. The barrier to this wasn't calculated and may be high, and other products may lie lower.", "binding": "It is split into 2 × OH (bonded to the surface's Ti). Within the adsorbate 1 O–O bond opened.", "energy_from_the_same_zero_eV": {"r²SCAN+rVV10": -6.07, "rev-vdW-DF2": -5.48, "vdW-DF2": -5.89, "RPBE": -4.92}}, "log10_of_the_desorption_rate_per_s": {"about": "Only an estimate, which takes the binding energy for the barrier. Its prefactor of 1e15 per second is assumed, and could be off by two or three powers of ten. Each 0.1 eV of error in the energy is about another, and r²SCAN+rVV10 mostly binds too strongly, so the true rate is probably higher, and may lie outside the range. A reaction may come first.", "150 °C": {"r²SCAN+rVV10": 3, "range_over_the_functionals": [3, 11]}, "300 °C": {"r²SCAN+rVV10": 6, "range_over_the_functionals": [6, 12]}}, "in_r²SCAN+rVV10": {"geometry": {"about": "A bond here is a distance within 0.4 Å of the sum of two covalent radii, or 0.3 Å with H.", "binding": "1 of its O is bonded to 1 Ti of the surface. It donates 1 hydrogen bond.", "bonds_to_the_surface": {"adsorbate O (which had bonds to 1 H and 1 O) to surface Ti (which had 5 N among its neighbours)": {"ang": [2.26], "bond_index_ICOBI": [0.24]}}, "hydrogen_bonds_ang": [{"adsorbate O–H···N": 1.81}], "height_of_its_lowest_O_over_the_outermost_N_and_Ti_ang": 2.23, "its_most_changed_bonds_free_and_adsorbed_ang": {"O–H": [[0.966, 0.999], [0.965, 0.972]], "O–O": [[1.451, 1.461]]}, "angles_free_and_adsorbed_deg": {"at its bonded O": [[100.2], [101.2]]}, "largest_move_in_the_slab_but_for_H_ang": {"Ti": 0.06}, "shortest_distance_to_its_periodic_images_ang": 9.0}, "parts_of_the_energy_eV": {"straining_the_slab": 0.05, "straining_the_adsorbate": 0.04, "joining_the_two_in_those_shapes": -1.06}, "rVV10's_term_within_the_whole_eV": -0.18, "bader_charges_e": {"net_on_the_adsorbate's_atoms": -0.08, "at_its_closest_bonds_before_and_after": {"adsorbate O (which had bonds to 1 H and 1 O)": [-0.57, -0.66], "surface Ti (which had 5 N among its neighbours)": [1.84, 1.88]}}, "dipole_of_the_free_adsorbate_debye": 1.75, "work_function_clean_and_covered_eV": [2.78, 3.08], "d_band_centre_of_the_clean_site_from_the_fermi_level_eV": {"Ti": 0.83}, "vibrations": {"about": "Harmonic and unscaled. The slab is fixed but for atoms bonded to the adsorbate (unless 6.5 or more times as heavy as their partner), so some modes are partly the slab's. The zero-point change is with all of it fixed. The adsorbed list has only modes with over 12% of their kinetic energy on the adsorbate. Modes against the surface are rough, and those under 100 cm⁻¹ aren't listed.", "free_per_cm": [3758, 3757, 1439, 1333, 942, 377], "adsorbed_per_cm": [3654, 3082, 1517, 1329, 848, 741, 509, 332, 307, 243, 227, 189, 114, 104], "change_of_zero_point_energy_on_adsorption_eV": 0.05}, "structure": {"about": "In Å, from the slab's nearest atom, with z along the outward normal.", "cell_ang": [[10.77, 0.0, 0.0], [0.0, 10.77, 0.0], [0.0, 0.0, 23.0]], "adsorbate": ["O -2.03 -0.53 2.14", "O -0.72 -0.17 2.66", "H -2.02 -1.49 2.24", "H -0.24 -0.05 1.79"], "nearest_atoms_of_the_slab": ["N 0.00 0.00 0.00", "Ti -2.11 -0.40 -0.12", "N -1.67 -2.50 -0.01", "Ti 0.41 -2.09 -0.18", "Ti -0.43 2.09 -0.17", "N -4.17 -0.84 -0.02", "Ti 2.08 0.41 -0.18", "N -2.50 1.66 -0.04", "Ti -3.75 -2.91 -0.18", "N 2.47 -1.66 -0.02", "N 1.65 2.48 -0.02", "Ti -4.58 1.24 -0.17"]}}, "as_the_other_functionals_relaxed_it": {"rev-vdW-DF2": {"lattice_longer_by_percent": 0.1, "bond_from_its_O_to_Ti_ang": 2.27}, "RPBE": {"lattice_longer_by_percent": 1.2, "bond_from_its_O_to_Ti_ang": 2.4}}, "orbital_levels_from_the_vacuum_eV": {"about": "An empty level within 1.2 eV of the vacuum is left out.", "r²SCAN+rVV10": {"free_adsorbate": {"highest_filled": -6.84}}}, "runs_below": "They are those on the slab with its adsorbate, and any that ran out of memory. The references' had like inputs, and are left out with their warnings. The first steps were stopped after six on purpose, which the DFT code can call a failure.", "run_times": ["relaxations with a learned potential, and not DFT (108 atoms): 22 s on one shared H100.", "search for poses with the learned potential PET-MAD-S 1.6.0 and D3 (108 atoms): 793 s on 16 vCPUs (Intel Xeon).", "r²SCAN+rVV10 first steps from several poses in the DFT code, 4 runs (108 atoms): 428 to 942 s each on 8 vCPUs (AMD EPYC).", "r²SCAN+rVV10 relaxation, 3 runs (108 atoms): 306 to 357 s each on 8 vCPUs (AMD EPYC).", "r²SCAN+rVV10 forces at displaced structures, for vibrations, in the DFT code (108 atoms): 2,522 s on 8 vCPUs (AMD EPYC).", "run in the DFT code that needed more memory: 655 s on 8 vCPUs (AMD EPYC).", "r²SCAN+rVV10 single point (108 atoms): 431 s on 16 vCPUs (AMD EPYC).", "r²SCAN+rVV10 single point (108 atoms): 501 s on 8 vCPUs (AMD EPYC).", "rev-vdW-DF2 relaxation, 2 runs (108 atoms): 192 to 194 s each on 8 vCPUs (AMD EPYC).", "rev-vdW-DF2 single point, 2 runs (108 atoms): 145 to 155 s each on 8 vCPUs (AMD EPYC, Intel Xeon).", "vdW-DF2 relaxation, 2 runs (108 atoms): 254 to 1,364 s each on 8 vCPUs (AMD EPYC).", "vdW-DF2 single point, 2 runs (108 atoms): 176 to 184 s each on 8 vCPUs (AMD EPYC).", "RPBE relaxation, 2 runs (108 atoms): 184 to 195 s each on 8 vCPUs (AMD EPYC).", "RPBE single point, 2 runs (108 atoms): 162 to 181 s each on 8 vCPUs (AMD EPYC, Intel Xeon)."]}